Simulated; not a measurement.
{"formula": "BeH2", "space_group": "Ibam", "property": "relaxed structure and ground state", "method": {"name": "PBEsol", "program": "VASP 6.6.1", "in_general": "The crystal is relaxed with density functional theory in VASP, a plane-wave PAW code, using PBEsol, a GGA functional, with spin. DFT starts from a learned potential's guess (PET-MAD or PET-OMat) where that lies near the starting structure, and from the starting structure too where the guess goes far. A few collinear magnetic orders are tried wherever a moment survives, and the relaxation keeps the starting symmetry unless such an order lowers it. All this is at 0 K, for perfectly ordered crystals, without zero-point energy, spin–orbit coupling, a Hubbard U or long-range dispersion forces. VASP gives the energies, forces and stresses, and our own optimiser moves the atoms and the cell, with the stress corrected for the finite cutoff."}, "values": {"volume_Å3_per_atom": 7.33, "density_g_per_cm3": 0.83, "formation_energy_eV_per_atom": -0.062, "band_gap_eV": 4.83, "least_direct_gap_eV": 4.86, "magnetic_order": "none"}, "structure": {"cell": {"a": 3.999, "b": 8.76, "c": 7.536}, "sites": [["Be", "4a", 0, 0, 0.25], ["Be", "8j", 0.1185, 0.1681, 0], ["H", "8j", 0.2412, 0.8197, 0], ["H", "16k", 0.241, 0.0895, 0.154]], "relaxed_in": "PBEsol", "starting_structure": "a measured one from the Crystallography Open Database", "before_relaxation": {"space_group": "Ibam", "cell": {"a": 4.16, "b": 9.082, "c": 7.707}, "sites": [["Be", "4a", 0, 0, 0.25], ["Be", "8j", 0.1253, 0.1699, 0], ["H", "8j", 0.2177, 0.8055, 0], ["H", "16k", 0.1949, 0.0895, 0.1515]]}}, "measured": ["Measured at an unlisted temperature: a = 4.160 Å, b = 9.082 Å and c = 7.707 Å (Smith et al., Solid State Communications 67, 491, 1988; COD 1540992). The relaxed volume is 9.3% smaller. In the measured cell, the relaxed fractional coordinates put every atom but H within 0.04 Å of its measured place, and every H within 0.20 Å. A measured place of H is often rough, above all where it was found with X-rays, which hardly see H and put it too near the atom that it is bonded to."], "notes_on_the_results": {"notes": ["Relaxed BeH₂: space group Ibam, 18 atoms in the primitive cell, 7.33 Å³ per atom, 0.83 g/cm³", "Neighbours: Be1 has 4 H at 1.44 Å [BeH₄ tetrahedron, angles 96 to 120°]. Be2 has 4 H at 1.44 Å [BeH₄ tetrahedron]. H1 has 2 Be at 1.44 Å (117° apart). H2 has 2 Be at 1.44 Å (116° apart). The shortest Be–Be distance is 2.44 Å.", "Formation energy: −0.062 eV per atom, from hcp Be (space group P6_3/mmc) and H₂ molecules.", "Magnetism: no moments survive from a start with parallel spins.", "Band gap (PBEsol): 4.83 eV, indirect, from a point near k = (0, 0.58, 0) to the zone-boundary point k = (0, 1, 0). At their nearest, the two edges' k-points lie 0.30 Å⁻¹ apart. The least direct gap is 4.86 eV, at the zone-boundary point k = (0, 1, 0). Here k is in the reciprocal axes of the conventional cell."]}, "run_times": {"this_calculation": ["VASP, PBEsol single point, 2 runs (18 atoms): 13 s (45 k-points, spin-polarised, light settings) and 18 s (160 k-points) on 32 vCPUs (Intel Xeon).", "The learned potential PET-OMat, finite-difference Hessian to precondition DFT's relaxation (18 atoms): 10 s on 4 vCPUs (AMD EPYC).", "VASP, PBEsol relaxation (18 atoms, 45 k-points, 4 steps): 37 s on 32 vCPUs (AMD EPYC).", "VASP, PBEsol single point with band energies (18 atoms, 81 k-points, bands at 159 k-points): 79 s on 32 vCPUs (AMD EPYC).", "Together these used 79 vCPU-minutes."]}}